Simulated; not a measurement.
{"formula": "MnAlF5", "space_group": "Cmcm", "property": "vacancy", "of": {"defect": "Al vacancy", "charge": 0}, "method": {"name": "r²SCAN+U (U = 1.7 eV on Mn) supercell, relaxed in a fixed cell", "program": "dft", "known_error": ""}, "notes": ["It is in an antiferromagnetic supercell of 84 atoms that repeats every 10.2 Å.", "In the compound the chemical potential of Al is at most its element's, and wherever it is lower, the vacancy costs less by as much.", "Only the neutral defect was calculated, though in a crystal with a gap a charged one may cost less.", "The remaining notes are on the crystal's structure and ground state.", "In our tests on five chlorides and bromides, the gap in r²SCAN with a U was up to 1.5 eV too narrow. We have tested no fluoride, whose gap may be several eV too narrow.", "r²SCAN+U can choose the wrong magnetic order, or give one to a crystal that really has none."], "structure": {"cell": {"a": 3.59, "b": 9.897, "c": 9.52}, "sites": [["Mn", "4a", 0, 0, 0], ["Al", "4c", 0, 0.2952, 0.25], ["F", "4c", 0, 0.8079, 0.25], ["F", "8f", 0, 0.1712, 0.1165], ["F", "8f", 0, 0.4279, 0.1154]], "relaxed_in": "r²SCAN+U (U = 1.7 eV on Mn)", "starting_structure": "a measured one from the Crystallography Open Database"}, "values": {"formation_energy_with_its_atom_put_in_its_element_eV": 11.92, "element_as": "fcc Al (space group Fm-3m)", "change_of_net_moment_muB": 1.0}, "ground_state": {"method": "r²SCAN+U", "program": "dft", "energy_above_hull_meV_per_atom": 12, "magnetic_order": "antiferromagnetic"}, "notes_on_the_results": {"notes": ["Relaxing moves the nearest atoms: 6 F by 0.10 to 0.35 Å outwards. The distances that shorten by 0.4 Å or more, to under 3.6 Å, are 1 F–Mn from 2.22 to 1.77 Å, 2 F–Mn from 3.05 to 2.07 Å, 1 Al–Mn from 3.60 to 3.08 Å, 1 Al–Mn from 3.60 to 3.19 Å, 1 F–Mn from 3.05 to 2.50 Å, 1 F–Mn from 4.14 to 2.66 Å and 17 more, which may include new bonds. Further out, 2 Mn move by 0.9 to 1.1 Å.", "The crystal's gap in r²SCAN+U is 4.90 eV, and the vacancy leaves 1.0 electrons in it, about 0.4 eV above the valence band, and 3.0 empty states in it, about 1.1 eV above the valence band, and 13.0 empty states in it, about 3.4 eV above the valence band (from 3.0 to 3.9 eV in this cell), and 2.0 empty states in it, about 4.3 eV above the valence band. Further filled levels lie up to about 0.3 eV above the valence band.", "If Al's charge in the crystal is +3, as was assumed, its vacancy leaves three holes. A U can hold them on single atoms, so relaxations were started with them on chosen atoms, and with none chosen. In the lowest, they go mainly to 1 Mn at 3.6 Å and 2 Mn at 3.8 Å from the empty site. The moment within those atoms' spheres is 3.1 to 3.2 μB, against 4.2 in the crystal. Of the four starts, one ended in that state. The start on 2 Mn at 3.6 Å and 1 Mn at 3.8 Å ended with them partly on 2 Mn at 3.6 Å and 2 Mn at 3.8 Å, 0.07 eV higher. The start on 1 Mn at 3.6 Å and 2 Mn at 5.2 Å ended with them partly on 2 Mn at 3.6 Å and 2 Mn at 3.8 Å, 0.07 eV higher. The start with none chosen ended with them on 1 Mn at 3.6 Å and 2 Mn at 3.8 Å, 0.06 eV higher. No start put a lone hole on a single anion. Other placements may be lower.", "The vacancy is set against the supercell relaxed without it, which lies 0.04 eV under the undistorted crystal. A learned potential (PET-OMat) finds the crystal itself ready to distort, as DFT does, so DFT started from the undistorted crystal. There was no general search for other minima, and one may be lower. Four further starting structures for DFT had a new bond between two of the vacancy's anions, or one anion moved into the empty site. One of the second kind gave the lowest form. Its lead over the other forms may include the crystal's own gain. Also relaxed: the same site from the undistorted crystal, 0.04 eV higher (its largest move is Mn's 0.77 Å, its shortest new contact is F–Mn at 1.78 Å and its highest filled level lies about 0.8 eV above the valence band); the same site from a starting structure with bonded anions, 0.06 eV higher (its largest move is Mn's 0.71 Å, its shortest new contact is F–Mn at 1.78 Å and its highest filled level lies about 0.8 eV above the valence band)."]}, "run_times": {"this_property": ["The learned potential PET-OMat, relaxations of a supercell with a vacancy (83 atoms, 1 defect position): 85 s on 16 vCPUs (AMD EPYC).", "r²SCAN+U relaxation in a fixed cell, 17 runs (8 k-points, spin-polarised): from 2.3 min (83 atoms, 16 steps) to 13 min (83 atoms, 22 steps) on 16 vCPUs, summing to 1.7 h.", "r²SCAN+U single point, 2 runs (28 atoms, spin-polarised): 11 s (24 k-points) and 29 s (81 k-points) on 4 vCPUs (AMD EPYC 9R45).", "r²SCAN+U single point, 4 runs (3×3×3 k-mesh, spin-polarised): from 1.9 min (84 atoms) to 3.6 min (83 atoms) on 16 vCPUs (Intel Xeon), summing to 11 min.", "Together these used 30 vCPU-hours.", "Its runs, timed or not, include those on the perfect crystal, but not any shared ones behind its element's energy."]}}